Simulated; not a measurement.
{"formula": "CaZn2", "space_group": "Imma", "property": "a first look at the mean thermal expansion and, from orthorhombic up, each axis's", "method": {"name": "quasi-harmonic phonons in a learned potential, starting from the crystal as relaxed in r²SCAN", "program": "the learned potential PET-OMat", "settings": {"potential": "PET-OMat"}, "run_in": "PET-OMat", "by_quantity": ["bulk modulus: PET-OMat, Reuss's bound at 300 K, on a structure that the potential relaxed and DFT didn't", "Grüneisen parameter: PET-OMat, quasi-harmonic to first order, on a structure that the potential relaxed and DFT didn't, at 300 K", "heat capacity: PET-OMat, quasi-harmonic to first order, at constant pressure, on a structure that the potential relaxed and DFT didn't, at 300 K", "linear thermal expansion: PET-OMat, quasi-harmonic to first order, on a structure that the potential relaxed and DFT didn't, at 300 K; a mean over directions"], "in_general": "The potential, not DFT, relaxes the crystal, whose phonons are calculated with it pulled and pushed. Grüneisen's relation gives the expansion, at the volume of 0 K. A potential's phonons can change erratically with strain. Which axis expands most is often wrong. The potential gives the forces and stresses. Our own scripts relax the crystal and take its compliance and force constants by finite differences, phonopy interpolates those, and the scripts sum over the modes.", "caveats": ["This first-order formula was chosen here over the full quasi-harmonic one because it matched measured expansions better, and this crystal may have been among those compared."]}, "caution": "Some of these results are doubtful; see the notes after them.", "structure": {"cell": {"a": 4.536, "b": 7.329, "c": 7.44}, "sites": [["Ca", "4e", 0, 0.25, 0.0516], ["Zn", "8h", 0, 0.0636, 0.6636]], "relaxed_in": "r²SCAN", "starting_structure": "a calculated one from the Materials Project"}, "values": {"mean_linear_thermal_expansion_at_300_K_by_a_learned_potential_in_10⁻⁶/K": 27.4, "mean_linear_thermal_expansion_from_300_to_1000_K_by_a_learned_potential_in_10⁻⁶/K": null, "mean_Grüneisen_parameter_at_300_K_by_a_learned_potential": 1.78, "thermal_pressure_coefficient_at_300_K_by_a_learned_potential_in_MPa/K": 3.33, "Reuss_bulk_modulus_at_300_K_by_a_learned_potential_in_GPa": "35.5 (and 42.4 at 0 K without vibrations)", "heat_capacity_at_constant_pressure_at_300_K_by_a_learned_potential_in_J/(K·mol_of_atoms)": 25.2, "thermal_expansion_along_a_at_300_K_by_a_learned_potential_in_10⁻⁶/K": -8.2, "thermal_expansion_along_b_at_300_K_by_a_learned_potential_in_10⁻⁶/K": 17.2, "thermal_expansion_along_c_at_300_K_by_a_learned_potential_in_10⁻⁶/K": 73.4}, "notes_on_the_results": {"notes": ["Thermal expansion, quasi-harmonic to first order, in the learned potential PET-OMat, which learned PBE. The potential itself relaxed the crystal, to 21.34 Å³ per atom, and every value here is for that structure, which DFT didn't relax. The phonons are on a dense mesh, with the crystal pulled and pushed a little. The axes are those of its cell in Imma, with a = 4.59, b = 7.40 and c = 7.54 Å. The values along them are very unsure: the length of our pulls alone can part two equivalent directions by 10 × 10⁻⁶/K, as it did when hcp Zr was treated as orthorhombic. It leaves out electrons, spins, defects, melting and other changes of phase, and any anharmonicity beyond the modes' shift with strain.", "At 300 K the mean linear coefficient is 27.4 × 10⁻⁶/K: −8.2 along a, 17.2 along b and 73.4 along c. The mean coefficient is 21.6 at 100 K and 26.4 at 200 K. By 400 K its length along an axis has changed by over 1.7%, beyond which this first-order theory isn't trusted. At face value, and if the crystal stays solid, it gives an average of 28.1 from 300 to 1000 K, which isn't counted as a result. The modes and the stiffness are kept as at 0 K, so a real crystal's coefficient usually rises further when hot.", "At 300 K the coefficient is the mean Grüneisen parameter, 1.78, times the heat capacity, 1.87 J/(K cm³), over three times the bulk modulus, 40.5 GPa by Reuss's bound, all at the volume that zero-point motion gives at 0 K. The first two multiply to the thermal pressure coefficient, by which the pressure rises at fixed volume: 3.33 MPa/K.", "The lowest third of the modes, at 76 cm⁻¹ on average and with 88% of their kinetic energy on Zn, have a Grüneisen parameter of 1.64, and add 8.6 × 10⁻⁶/K to the mean coefficient. For the middle third (120 cm⁻¹, 76% on Zn) those are 1.79 and 9.2, and for the highest (168 cm⁻¹, 64% on Ca) 1.92 and 9.6.", "If the cell were held, the thermal pressure would grow by 2.45 along a, 2.82 along b and 4.58 along c, in MPa/K. The compliances that turn that into strain, at the volume of 0 K, are S₁₁ = 18.0, S₂₂ = 15.9, S₃₃ = 25.7, S₁₂ = −0.33, S₁₃ = −11.3 and S₂₃ = −5.86 per TPa.", "Zero-point motion changes the static crystal's volume by +0.75%, and warming to 300 K by a further +1.89%. That takes the bulk modulus from the static crystal's 42.4 GPa to 35.5. The heat capacity at 300 K is 24.2 J/(K·mol of atoms) at constant volume, and 25.2 at constant pressure."], "on_the_method": {"caveats": ["The phonons are on a dense mesh, with the crystal pulled and pushed a little. The axes are those of its cell in Imma, with a = 4.59, b = 7.40 and c = 7.54 Å. The values along them are very unsure: the length of our pulls alone can part two equivalent directions by 10 × 10⁻⁶/K, as it did when hcp Zr was treated as orthorhombic. It leaves out electrons, spins, defects, melting and other changes of phase, and any anharmonicity beyond the modes' shift with strain."]}}, "run_times": {"this_calculation": ["The learned potential PET-OMat, relaxation (6 atoms): 9 s on 4 vCPUs (Intel Xeon).", "The learned potential PET-OMat, relaxation, and quasi-harmonic phonons in supercells (6-atom unit cell): 82 s on 4 vCPUs (Intel Xeon).", "Together these used 6.1 vCPU-minutes."]}}